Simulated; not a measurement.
{"formula": "Sr2AgZn4Si3", "space_group": "P-4m2", "property": "relaxed structure and formation energy", "method": {"name": "r²SCAN", "program": "dft", "known_error": "On alloys and other crystals with few anions or none in our tests, it missed measured formation enthalpies by 0.05 eV per atom and volumes by 1.5% on average. Its competing phases and elements may have used any of our builds. Put on one zero, their energies agreed within 0.13 meV per atom in nine of ten, but about one magnetic run in fifty ended in another state."}, "notes": ["A learned potential took the relaxation's first steps, and DFT finished it. No distortion of lower symmetry was looked for, except any that an order of spins or orbitals brings, so the crystal may be unstable against one.", "The hull is built from a list of measured and predicted phases of these elements, in the same method. Most of those were relaxed by a learned potential and then loosely by DFT, which in a few left the potential's cell as it was.", "In our tests the cohesive energies of 22 transition metals missed by 0.4 eV per atom on average, and a compound carries its elements' errors in proportion.", "The states at the Fermi level are averaged over about 0.1 eV.", "A label such as Zn1 counts that element's sites, in the structure's order.", "The formation energy is relative to fcc Sr (ferromagnetic in r²SCAN, unlike the real metal; the moments lower that metal by about 8 meV per Sr atom), fcc Ag, hcp Zn and diamond Si.", "Our list of phases has no other structure of this formula, so none was compared."], "values": {"formation_energy_eV_per_atom": -0.316, "energy_above_hull_meV_per_atom": 48, "cohesive_energy_eV_per_atom": 2.95, "band_gap_eV": 0.0, "states_at_fermi_level_per_eV_per_atom": 0.3, "unenhanced_sommerfeld_coefficient_mJ_per_K2_per_mol_of_atoms": 0.71, "density_g_per_cm3": 5.38, "volume_Å3_per_atom": 19.41, "magnetic_order": "none", "dimensions_of_bonding": 3, "is_polar": false, "nearest_neighbours_Å": {"Zn–Si": 2.46, "Ag–Zn": 2.59, "Sr–Si": 3.24}, "neighbours": {"Sr": "6 Si (4 at 3.24 and 2 at 3.47 Å), 8 Zn (4 at 3.27 and 4 at 3.36 Å) and 2 Ag at 3.47 Å [1 more Si at 4.00 Å]", "Ag": "4 Zn at 2.59 Å, 4 Si at 3.02 Å and 4 Sr at 3.47 Å [distorted cuboctahedron]", "Zn1 and Zn2": "4 Si at 2.55 Å, 4 Zn at 3.02 Å and 4 Sr at 3.36 Å", "Zn3": "3 Si (1 at 2.46 and 2 at 2.59 Å), 2 Ag at 2.59 Å and 4 Sr at 3.27 Å", "Si1": "4 Zn at 2.59 Å, 4 Ag at 3.02 Å and 4 Sr at 3.47 Å [distorted cuboctahedron]", "Si2": "5 Zn (1 at 2.46 and 4 at 2.55 Å) and 4 Sr at 3.24 Å"}, "lowest_mixture_of_other_formulas": [{"formula": "Sr4Zn51", "space_group": "R-3", "share_of_atoms": 0.328, "formation_energy_eV_per_atom": -0.219, "structure_is_from": "the Materials Project"}, {"formula": "Sr2AgSi3", "space_group": "Fmmm", "share_of_atoms": 0.313, "formation_energy_eV_per_atom": -0.532, "structure_is_by_analogy": true}, {"formula": "SrAgZnSi2", "space_group": "I-4m2", "share_of_atoms": 0.239, "formation_energy_eV_per_atom": -0.345, "structure_is_from": "OQMD"}, {"formula": "SrZn2Si2", "space_group": "I4/mmm", "share_of_atoms": 0.119, "formation_energy_eV_per_atom": -0.361, "structure_is_by_analogy": true}], "energy_above_that_mixture_meV_per_atom": 48}, "structure": {"cell": {"a": 4.265, "c": 10.673}, "sites": [["Sr", "2g", 0, 0.5, 0.2566], ["Ag", "1a", 0, 0, 0], ["Zn", "1c", 0.5, 0.5, 0.5], ["Zn", "1d", 0, 0, 0.5], ["Zn", "2g", 0, 0.5, 0.8626], ["Si", "1b", 0.5, 0.5, 0], ["Si", "2g", 0, 0.5, 0.6318]], "relaxed_in": "r²SCAN", "before_relaxation": {"source": "a calculated one from the Alexandria database", "space_group": "P-4m2", "cell": {"a": 4.279, "c": 10.86}, "sites": [["Sr", "2g", 0, 0.5, 0.2556], ["Ag", "1a", 0, 0, 0], ["Zn", "1c", 0.5, 0.5, 0.5], ["Zn", "1d", 0, 0, 0.5], ["Zn", "2g", 0, 0.5, 0.8613], ["Si", "1b", 0.5, 0.5, 0], ["Si", "2g", 0, 0.5, 0.6327]]}}, "notes_on_the_results": {"notes": ["No lower state came from starting with parallel spins."]}, "run_times": {"relaxation_and_ground_state": ["The learned potential PET-MAD, first guess at the structure, which DFT may not use (10 atoms): 11 s on 4 vCPUs (Intel Xeon).", "r²SCAN single point, 5 runs (10 atoms): from 11 s (192 k-points, light settings) to 23 s (432 k-points) on 4 vCPUs (AMD EPYC), summing to 83 s.", "r²SCAN relaxation (10 atoms, 196 k-points, 5 steps): 21 s on 4 vCPUs (AMD EPYC).", "r²SCAN single point with band energies (10 atoms, 256 k-points, bands at 130 k-points): 12 s on 16 vCPUs (AMD EPYC).", "Together these used 11 vCPU-minutes."]}}